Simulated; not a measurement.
{"formula": "La2NiSnO6", "space_group": "P2_1/c", "property": "band gap", "method": {"name": "HSE06, without phonons or spin–orbit coupling, but for the values that name the coupling", "program": "dft", "known_error": "In our tests on 44 magnetic insulators of 3d metals, HSE06 missed the measured gap, mostly an edge of absorption, by 0.7 eV on average, and was usually too wide."}, "notes": ["Whether the gap is direct is judged in the zone of the magnetic cell, which is twice as large as the crystal's primitive cell and folds its bands.", "Excitations within a partly filled d shell can absorb light far below this gap.", "That is with the moments along c, and is only an estimate, since a magnet's band edges may be other states in the two methods.", "The remaining notes are on the crystal's structure and ground state.", "r²SCAN+U can choose the wrong magnetic order, or give one to a crystal that really has none."], "structure": {"cell": {"a": 5.632, "b": 5.738, "c": 9.773, "beta": 124.9}, "sites": [["La", "4e", 0.238, 0.0449, 0.7493], ["Ni", "2a", 0, 0, 0], ["Sn", "2d", 0.5, 0, 0.5], ["O", "4e", 0.1593, 0.2043, 0.4516], ["O", "4e", 0.2471, 0.7087, 0.4502], ["O", "4e", 0.3439, 0.0269, 0.2516]], "relaxed_in": "r²SCAN+U (U = 2.4 eV on Ni)", "starting_structure": "a calculated one from the Alexandria database"}, "values": {"band_gap_eV": 4.76, "gap_type": "direct", "least_direct_gap_eV": 4.76, "band_gap_with_spin_orbit_eV": 4.76, "sizes_of_the_largest_moments_within_atomic_spheres_μB": {"Ni": 1.72}}, "ground_state": {"method": "r²SCAN+U", "program": "dft", "energy_above_hull_meV_per_atom": 4, "band_gap_eV": 3.7, "band_gap_with_spin_orbit_eV": 3.69, "magnetic_order": "antiferromagnetic"}, "notes_on_the_results": {"notes": ["Spin–orbit coupling doesn't change the gap in r²SCAN+U on this structure, and so is taken not to change HSE06's."]}, "run_times": {"this_property": ["HSE06 single point with band energies (40 atoms, 18 k-points, bands at 6 k-points, spin-polarised): 1.9 min on 32 vCPUs (AMD EPYC)."]}}